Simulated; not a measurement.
{"formula": "Ca2BiIrO6", "space_group": "P2_1/c", "property": "magnetic moments under pressure", "method": {"name": "r²SCAN, from cells of slightly less and more volume with the shape and atoms relaxed, at 0 K", "program": "dft", "known_error": "In our tests of r²SCAN on three strongly magnetic metals, the net moment's fall with pressure was within 12% of the measured one in two of them, but three times too small in YFe₂, and in 29 crystals whose d ln m/d ln V was 1 or more, another meta-GGA found no magnetic order in half, and typically differed by a factor of two in the rest."}, "notes": ["The values leave out spin–orbit coupling.", "The remaining notes are on the crystal's structure and ground state.", "Without a U, r²SCAN can turn an insulating oxide or halide with moments into a metal.", "The magnetic orders were compared without spin–orbit coupling, which is strong on Ir, and can change which is lowest.", "r²SCAN can give a metal moments that are too large, or that the real one lacks, and can choose the wrong order."], "structure": {"cell": {"a": 5.566, "b": 5.902, "c": 9.721, "beta": 124.22}, "sites": [["Ca", "4e", 0.2705, 0.0628, 0.7479], ["Bi", "2a", 0, 0, 0], ["Ir", "2d", 0.5, 0, 0.5], ["O", "4e", 0.1507, 0.0585, 0.276], ["O", "4e", 0.2714, 0.6793, 0.0586], ["O", "4e", 0.4042, 0.218, 0.0753]], "relaxed_in": "r²SCAN", "starting_structure": "a calculated one from the Alexandria database"}, "values": {"log_moment_slope_with_log_volume": 1.02, "hydrostatic_bulk_modulus_GPa": 134}, "ground_state": {"method": "r²SCAN", "program": "dft", "energy_above_hull_meV_per_atom": 75, "magnetic_order": "antiferromagnetic"}, "notes_on_the_results": {"notes": ["With 2% less and more volume (steps of 0.02 in ln V), and the shape and atoms relaxed, in the same magnetic order, the pressure changes by +2.79 and −2.58 GPa, which is a bulk modulus of 134 GPa. Each 1% of volume changes a by 0.39%, b by 0.19% and c by 0.39%, and the angles too.", "The integral of the spin density's size, which is 0.18 μB per atom, changes by −2.17% when squeezed and by +1.92% when stretched, so d ln m/d ln V is 1.02."]}, "run_times": {"this_property": ["r²SCAN relaxation in a fixed cell, 9 runs (20 atoms, 350 k-points, spin-polarised): from 1.9 min (2 steps) to 7.0 min (6 steps) on 16 vCPUs, summing to 42 min."]}}